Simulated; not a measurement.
{"series": "Core levels of the products of the adsorption of the compounds MCl3 on Ru(0001), with a quarter layer of O in hcp hollows (2×2)", "what_changes": "the central atom M", "about": "These values are gathered from the members' own records, and the series may have further members that aren't given here. A pair of members is compared in the methods that have both. The methods disagree on it if two put it in opposite orders, each by more than any stated margin, and it's otherwise too close to tell if one is within that margin. Signs are counted likewise. A percentage is null where the mean size is within the margin. Agreement between methods doesn't show that they're right.", "quantities": [{"quantity": "shift of the named atom's line from the free molecule's, in eV", "methods_and_checks": ["Plane-wave PAW DFT in VASP 6.6.1, as the difference of total energies with and without a core hole, corrected on a surface for the hole's periodic images. Each functional takes the same structure, which r²SCAN+rVV10 in our DFT code relaxed, mostly from a learned potential's proposal. Each element's binding energies are tied to one measured line, so the functionals' agreement on their size shows little, and it's their changes between members that test them. The runs have a frozen core, and on our test molecules r²SCAN's 2p shifts of Al, Si, P and S were on average 6 to 7% larger than all-electron PySCF's, by up to 0.6 eV, and some metals' were off by as large a share or more. A small shift whose initial- and final-state parts nearly cancel can be off by a larger one. A member with unlike atoms of an element gives the sort that its note names. Unless the quantity names an element, that atom can be of another element from one member to the next, as the one that binds comes first. Outside metals each face has its own zero, its vacuum level, so a change of binding energy between faces includes that of their potentials, and spectra wouldn't show it as it stands. Members can differ in their site and coverage, and their own records have the known errors."], "members": [{"member": "BCl3", "note": "1s of B in BCl2, bonded to 2 Cl, and to O of the surface; counted from free BCl3's B bonded to 3 Cl; its sort is unchecked against measurements", "r²SCAN": -3.35, "RPBE": -3.44, "PBEsol": -3.25}, {"member": "PCl3", "note": "2p3/2 of P in ClP, bonded to Cl, and to O and 2 Ru of the surface; counted from free PCl3's P bonded to 3 Cl; its sort is unchecked against measurements", "r²SCAN": -4.2, "RPBE": -4.18, "PBEsol": -3.95}, {"member": "InCl3", "note": "3d5/2 of In, bonded to 3 Ru of the surface; counted from free InCl3's In bonded to 3 Cl; its sort is unchecked against measurements", "r²SCAN": -4.14, "RPBE": -4.09, "PBEsol": -3.94}], "agreement": {"margin": 0.1, "all methods": {"on_each_member's_sign": {"agree": 3, "disagree": 0}, "on_each_pair's_order": {"agree": 2, "disagree": 0, "too_close_to_tell": 1}}, "RPBE against r²SCAN": {"on_each_member's_sign": {"agree": 3, "disagree": 0}, "on_each_pair's_order": {"agree": 2, "disagree": 0, "too_close_to_tell": 1}, "mean_difference": -0.00667, "mean_absolute_difference_as_percent_of_the_mean_size": 1.4, "mean_absolute_difference_in_changes_between_members_as_percent_of_their_mean_size": 16.5}, "PBEsol against r²SCAN": {"on_each_member's_sign": {"agree": 3, "disagree": 0}, "on_each_pair's_order": {"agree": 2, "disagree": 0, "too_close_to_tell": 1}, "mean_difference": 0.183, "mean_absolute_difference_as_percent_of_the_mean_size": 4.7, "mean_absolute_difference_in_changes_between_members_as_percent_of_their_mean_size": 17.6}}}, {"quantity": "Cl 2p3/2 binding energy from the Fermi level, in eV", "methods_and_checks": ["Plane-wave PAW DFT in VASP 6.6.1, as the difference of total energies with and without a core hole, corrected on a surface for the hole's periodic images. Each functional takes the same structure, which r²SCAN+rVV10 in our DFT code relaxed, mostly from a learned potential's proposal. Each element's binding energies are tied to one measured line, so the functionals' agreement on their size shows little, and it's their changes between members that test them. The runs have a frozen core, and on our test molecules r²SCAN's 2p shifts of Al, Si, P and S were on average 6 to 7% larger than all-electron PySCF's, by up to 0.6 eV, and some metals' were off by as large a share or more. A small shift whose initial- and final-state parts nearly cancel can be off by a larger one. A member with unlike atoms of an element gives the sort that its note names. Unless the quantity names an element, that atom can be of another element from one member to the next, as the one that binds comes first. Outside metals each face has its own zero, its vacuum level, so a change of binding energy between faces includes that of their potentials, and spectra wouldn't show it as it stands. Members can differ in their site and coverage, and their own records have the known errors."], "members": [{"member": "BCl3", "note": "2p3/2 of Cl, bonded to 3 Ru of the surface; its sort is unchecked against measurements", "r²SCAN": 198.77, "RPBE": 198.84, "PBEsol": 198.9}, {"member": "PCl3", "note": "2p3/2 of Cl, bonded to 3 Ru of the surface; its sort is unchecked against measurements", "r²SCAN": 198.42, "RPBE": 198.51, "PBEsol": 198.58}, {"member": "GaCl3", "note": "2p3/2 of Cl, bonded to 3 Ru of the surface; its sort is unchecked against measurements", "r²SCAN": 198.62, "RPBE": 198.7, "PBEsol": 198.76}, {"member": "InCl3", "note": "2p3/2 of Cl, bonded to Ru of the surface; its sort is unchecked against measurements", "r²SCAN": 197.25, "RPBE": 197.37, "PBEsol": 197.42}], "agreement": {"margin": 0.1, "all methods": {"on_each_member's_sign": {"agree": 4, "disagree": 0}, "on_each_pair's_order": {"agree": 6, "disagree": 0}}, "RPBE against r²SCAN": {"on_each_member's_sign": {"agree": 4, "disagree": 0}, "on_each_pair's_order": {"agree": 6, "disagree": 0}, "mean_difference": 0.09, "mean_absolute_difference_as_percent_of_the_mean_size": 0.0, "mean_absolute_difference_in_changes_between_members_as_percent_of_their_mean_size": 3.4}, "PBEsol against r²SCAN": {"on_each_member's_sign": {"agree": 4, "disagree": 0}, "on_each_pair's_order": {"agree": 6, "disagree": 0}, "mean_difference": 0.15, "mean_absolute_difference_as_percent_of_the_mean_size": 0.1, "mean_absolute_difference_in_changes_between_members_as_percent_of_their_mean_size": 2.9}}}, {"quantity": "shift from the substrate's own line, of a surface atom that the species has changed, in eV", "methods_and_checks": ["Plane-wave PAW DFT in VASP 6.6.1, as the difference of total energies with and without a core hole, corrected on a surface for the hole's periodic images. Each functional takes the same structure, which r²SCAN+rVV10 in our DFT code relaxed, mostly from a learned potential's proposal. Each element's binding energies are tied to one measured line, so the functionals' agreement on their size shows little, and it's their changes between members that test them. The runs have a frozen core, and on our test molecules r²SCAN's 2p shifts of Al, Si, P and S were on average 6 to 7% larger than all-electron PySCF's, by up to 0.6 eV, and some metals' were off by as large a share or more. A small shift whose initial- and final-state parts nearly cancel can be off by a larger one. A member with unlike atoms of an element gives the sort that its note names. Unless the quantity names an element, that atom can be of another element from one member to the next, as the one that binds comes first. Outside metals each face has its own zero, its vacuum level, so a change of binding energy between faces includes that of their potentials, and spectra wouldn't show it as it stands. Members can differ in their site and coverage, and their own records have the known errors."], "members": [{"member": "BCl3", "note": "3d5/2 of surface Ru bonded to 9 Ru, and to Cl of the species; its sort is unchecked against measurements", "r²SCAN": -0.32, "RPBE": -0.29, "PBEsol": -0.26}, {"member": "PCl3", "note": "3d5/2 of surface Ru bonded to 9 Ru, and to P of the species; its sort is unchecked against measurements", "r²SCAN": -0.23, "RPBE": -0.23, "PBEsol": -0.24}, {"member": "GaCl3", "note": "3d5/2 of surface Ru bonded to 9 Ru, and to Ga of the species; its sort is unchecked against measurements", "r²SCAN": -0.59, "RPBE": -0.55, "PBEsol": -0.54}, {"member": "InCl3", "note": "3d5/2 of surface Ru bonded to 9 Ru, and to Cl of the species; its sort is unchecked against measurements", "r²SCAN": -0.25, "RPBE": -0.22, "PBEsol": -0.2}], "agreement": {"margin": 0.1, "all methods": {"on_each_member's_sign": {"agree": 4, "disagree": 0}, "on_each_pair's_order": {"agree": 3, "disagree": 0, "too_close_to_tell": 3}}, "RPBE against r²SCAN": {"on_each_member's_sign": {"agree": 4, "disagree": 0}, "on_each_pair's_order": {"agree": 3, "disagree": 0, "too_close_to_tell": 3}, "mean_difference": 0.025, "mean_absolute_difference_as_percent_of_the_mean_size": 7.2, "mean_absolute_difference_in_changes_between_members_as_percent_of_their_mean_size": 10.4}, "PBEsol against r²SCAN": {"on_each_member's_sign": {"agree": 4, "disagree": 0}, "on_each_pair's_order": {"agree": 3, "disagree": 0, "too_close_to_tell": 3}, "mean_difference": 0.0375, "mean_absolute_difference_as_percent_of_the_mean_size": 12.2, "mean_absolute_difference_in_changes_between_members_as_percent_of_their_mean_size": 18.3}}}]}